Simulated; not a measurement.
{"formula": "GaV4Se8", "space_group": "F-43m", "property": "relaxed structure and ground state", "method": {"name": "RPBE", "program": "dft", "in_general": "The crystal is relaxed with density functional theory in a plane-wave PAW code, using RPBE, a GGA functional, with spin. DFT starts from a learned potential's guess (PET-MAD or PET-OMat) where that lies near the starting structure, and from the starting structure too where the guess goes far. A few collinear magnetic orders are tried wherever a moment survives, and the relaxation keeps the starting symmetry unless such an order lowers it. All this is at 0 K, for perfectly ordered crystals, without zero-point energy, spin–orbit coupling, a Hubbard U or long-range dispersion forces.", "caveats": ["The ground state's runs didn't search the filling of the open d or f shell, so a state of lower energy, perhaps with a gap, may have been missed."]}, "notes": ["The V ions lie on a symmetry axis with their d level partly filled, and no run started from a Jahn–Teller distortion that alternates from ion to ion. So RPBE could have missed a gap that needs such a distortion, or an order of the orbitals or charges."], "structure": {"cell": {"a": 10.368}, "sites": [["Ga", "4a", 0, 0, 0], ["V", "16e", 0.3964, 0.3964, 0.3964], ["Se", "16e", 0.1376, 0.1376, 0.1376], ["Se", "16e", 0.6298, 0.6298, 0.6298]], "relaxed_in": "RPBE", "starting_structure": "a measured one from the Crystallography Open Database", "before_relaxation": {"space_group": "F-43m", "cell": {"a": 10.135}, "sites": [["Ga", "4a", 0, 0, 0], ["V", "16e", 0.3966, 0.3966, 0.3966], ["Se", "16e", 0.1363, 0.1363, 0.1363], ["Se", "16e", 0.6322, 0.6322, 0.6322]]}}, "values": {"volume_Å3_per_atom": 21.43, "density_g_per_cm3": 5.4, "formation_energy_eV_per_atom": -0.672, "band_gap_eV": 0.0, "magnetic_order": "ferromagnetic", "net_spin_moment_μB_per_formula_unit": 5.0, "largest_atomic_spin_moment_μB": 1.21}, "measured": ["Measured at an unlisted temperature: a = 10.135 Å (Haeuseler et al., International Journal of Inorganic Materials 3, 409, 2001; COD 1526225). The relaxed volume is 7.1% larger. In the measured cell, the relaxed fractional coordinates put every atom within 0.05 Å of its measured place."], "notes_on_the_results": {"notes": ["Relaxed GaV₄Se₈: space group F-43m, 13 atoms in the primitive cell, 21.43 Å³ per atom, 5.40 g/cm³", "Neighbours: Ga has 4 Se at 2.47 Å [GaSe₄ tetrahedron]. V has 6 Se (3 at 2.45 and 3 at 2.73 Å) and 3 V at 3.04 Å [VSe₆ octahedron, uneven bonds, angles 74 to 102°]. Se1 has 1 Ga at 2.47 Å and 3 V at 2.73 Å. Se2 has 3 V at 2.45 Å.", "Formation energy: −0.672 eV per atom, from α-Ga (space group Cmce), bcc V (space group Im-3m) and trigonal Se (space group P3_121).", "Magnetism: ferromagnetic, with a net moment of 5.00 μB per formula unit (μ₀M = 0.209 T). The moments within atomic spheres, whose radii are about 0.4 of each atom's shortest bond and so grow with it, are V 1.21, Se1 −0.06, Se2 −0.09 μB.", "This is the lowest state found from six collinear starts. On the structure relaxed from parallel spins, rougher runs with fewer k-points give the states these energies in meV per V, by the share of V–V pairs that are opposed: parallel, 0; none at 3.04 Å, 2/3 at 4.29 Å and 2/3 at 6.38 Å, +11.6; 2/3 at 3.04 Å, none at 4.29 Å and 2/3 at 6.38 Å, +78; 2/3 at 3.04 Å, 2/3 at 4.29 Å and 2/3 at 6.38 Å, +84. With the full k-points, and relaxed only where that promised a gain, the best other state lies 11.4 meV per V higher. The list leaves out further states, from +85 up.", "Band gap (RPBE): none, as the valence and conduction bands overlap, by at least 0.04 eV. The density of states at the Fermi level, averaged over about 0.1 eV, is 0.12 per eV per atom. Its spin polarisation is 100%, in favour of the minority spin. It is a half-metal: the majority spin has a gap of 0.78 eV, with the Fermi level 0.45 eV above the gap's lower edge."]}, "run_times": {"this_calculation": ["RPBE single point, 8 runs: from 10 s (13 atoms, 5×5×5 k-mesh, light settings) to 30 s (26 atoms, 64 k-points, spin-polarised, light settings) on 4 vCPUs (AMD EPYC), summing to 2.6 min.", "RPBE single point, 2 runs (26 atoms, spin-polarised): 27 s (64 k-points, light settings) and 39 s (216 k-points) on 16 vCPUs.", "RPBE relaxation (13 atoms, 6×6×6 k-mesh, spin-polarised, 6 steps): 16 s on 16 vCPUs (AMD EPYC).", "RPBE single point (13 atoms, 5×5×5 k-mesh, spin-polarised, light settings): 52 s on 4 vCPUs (AMD EPYC).", "RPBE single point with band energies, 2 runs (13 atoms, 432 k-points, spin-polarised): 28 s (bands at 47 k-points) and 33 s (bands at 108 k-points) on 16 vCPUs (AMD EPYC).", "RPBE single point with band energies, 3 runs (13 atoms, 432 k-points, spin-polarised): from 30 s (bands at 3 k-points) to 34 s (bands at 13 k-points) on 4 vCPUs (AMD EPYC), summing to 97 s.", "Together these used 59 vCPU-minutes."]}}